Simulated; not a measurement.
{"formula": "Tl2AgBiF6", "space_group": "C2/m", "property": "refractive index and optical absorption", "method": {"name": "r²SCAN by independent particles, moved to HSE06's gap, without excitons, local fields, phonons or spin–orbit coupling", "program": "dft", "known_error": "In our tests on 54 crystals with direct gaps over 1.2 eV, it missed the refractive index measured below the gap by 3% on average, while Abbe numbers were about a quarter too high, and absorption near the edge was often only half the measured."}, "notes": ["If p, d or f levels of Tl and Bi form a band edge, spin–orbit coupling mixes them, which can brighten a weak or forbidden transition, though not one that parity forbids, and can shrink the spread between polarisations.", "The onsets share the error of HSE06's gap. In our tests on ten halides of Tl or Pb, HSE06 without spin–orbit coupling missed the measured gap by 0.3 eV on average, either way.", "In our tests on five halides of Tl or Pb, HSE06's gap with the coupling was 0.4 to 1.0 eV narrower than the measured one.", "Coordinates of k are in the reciprocal axes of the conventional cell.", "The remaining notes are on the crystal's structure and ground state.", "r²SCAN puts Cu's and Ag's filled d levels too high, so such a compound's gap is typically 1 to 2 eV too narrow, and can close.", "With spin–orbit coupling a gap in r²SCAN is usually too narrow, so it needn't be nearer the real one than the gap without."], "caution": "Some of these results are doubtful; see the notes after them.", "values": {"refractive_index_at_long_wavelengths": 1.82, "electronic_permittivity": 3.31, "refractive_index_at_589_nm": 1.86, "refractive_index_at_589_nm_by_polarisation": {"at 8° from c": 1.85, "along b": 1.86, "nearly perpendicular to the bc plane": 1.87}, "birefringence_at_long_wavelengths": 0.015, "birefringence_at_589_nm": 0.018, "abbe_number": 27, "onset_of_direct_absorption_at_1_per_μm_eV": 3.97, "onset_above_band_gap_eV": 0.27, "onset_of_direct_absorption_at_10_per_μm_eV": 5.11, "direct_absorption_at_589_nm_per_μm": 0, "efficiency_of_an_ideal_solar_cell_0.5_μm_thick_by_direct_absorption_percent": 0.1}, "structure": {"cell": {"a": 11.284, "b": 6.268, "c": 6.726, "beta": 127.49}, "sites": [["Tl", "4i", 0.2593, 0, 0.7423], ["Ag", "2a", 0, 0, 0], ["Bi", "2d", 0, 0.5, 0.5], ["F", "4i", 0.2575, 0, 0.1596], ["F", "8j", 0.0618, 0.2498, 0.3331]], "relaxed_in": "r²SCAN", "starting_structure": "a calculated one from the Alexandria database"}, "ground_state": {"method": "r²SCAN", "program": "dft", "energy_above_hull_meV_per_atom": 61, "magnetic_order": "none"}, "notes_on_the_results": {"notes": ["Every transition is moved up by 1.13 eV, which makes the least direct gap 3.83 eV, as in HSE06. The band gap in HSE06 is 3.70 eV, and without phonons nothing is absorbed between the two.", "The transition across r²SCAN's least direct gap, at a point near k = (0.91, 0.2, 0.08), is weak: its Kane energy 2|p|²/m is 0.10 eV, as a mean over polarisations. The first transition at that point whose mean Kane energy is 1 eV or more lies 2.03 eV higher.", "Some polarisation reaches 1 per μm at 3.83 eV, and at 4.28 eV all of them do, a spread of 0.45 eV. The first polarisation lies along b and the last at 13° from c, 90° apart. In between, the strongest absorption falls back to 1.7 per μm, at 3.98 eV.", "Up to 11 eV, the mean ε₂, smoothed by 0.1 eV, has peaks of 3.6 at 6.2 eV, 3.7 at 7.6 eV and 4.2 at 9.1 eV.", "Spin–orbit coupling, which is left out, narrows the least direct gap by 0.25 eV, and may move the onsets by as much."]}, "run_times": {"this_property": ["HSE06 single point with band energies (10 atoms, 60 k-points, bands at 6 k-points): 19 s on 16 vCPUs (Intel Xeon).", "r²SCAN single point with independent-particle optics (10 atoms, 108 k-points, 54-point k-mesh for the optics, 89 bands, k·p interpolation between the k-points): 63 s on 4 vCPUs (Intel Xeon).", "r²SCAN single point with independent-particle optics (10 atoms, 108 k-points, 1 k-point for the optics, 19 empty bands): 24 s on 4 vCPUs (Intel Xeon).", "Together these used 11 vCPU-minutes."]}}